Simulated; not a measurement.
{"formula": "Ba5Nb4O15", "space_group": "P-3m1", "property": "surface energy and band edges", "of": {"face": "(0 0 0 1)", "termination": "Ba, with 3 O at 0.50 Å beneath it as cut"}, "method": {"name": "r²SCAN on a slab, with HSE06 for the band edges that are marked so", "program": "dft", "known_error": "In our tests on ten faces, ionisation energies were on average 0.4 eV off in HSE06 and 0.8 in r²SCAN, and up to 1.1 and 1.7 too low (MgO), and seven faces' affinities 0.3 and 0.4 eV off on average, and up to 0.9 and 1.2; the surface energy is untested."}, "notes": ["The cut breaks 20.5 Ba–O (2.76 Å) bonds per nm², for the two new faces together.", "The slab is bare and stoichiometric. A learned potential (PET-OMat) chose its cut and starting positions, from which r²SCAN relaxed it, with its middle held. A reconstruction may have been missed.", "The remaining notes are on the crystal's structure and ground state.", "In a wide-gap oxide of Ti, V, Nb, Ta, Mo or W, the gap in r²SCAN is typically 0 to 15% below the measured edge of absorption, by our tests."], "values": {"surface_energy_J_per_m2": 0.66, "ionisation_energy_eV": 5.18, "electron_affinity_eV": 1.97, "ionisation_energy_hse06_eV": 5.93, "electron_affinity_hse06_eV": 1.78, "gap_at_face_eV": 3.21, "tensile_surface_stress_averaged_over_directions_N_per_m": 0.0, "outer_atoms_move_out_from_slab_middle_A": {"Ba": -0.24}}, "structure": {"cell": {"a": 5.811, "c": 11.821}, "sites": [["Ba", "1a", 0, 0, 0], ["Ba", "2d", "1/3", "2/3", 0.2083], ["Ba", "2d", "1/3", "2/3", 0.5708], ["Nb", "2c", 0, 0, 0.317], ["Nb", "2d", "1/3", "2/3", 0.8948], ["O", "3e", 0.5, 0, 0], ["O", "6i", 0.1634, 0.8366, 0.3871], ["O", "6i", 0.1696, 0.8304, 0.8082]], "relaxed_in": "r²SCAN", "starting_structure": "a measured one from the Crystallography Open Database", "slab": {"atoms": 48, "thickness_A": 23.6, "surface_cell": {"a": 5.81, "b": 5.81, "gamma": 120.0}}}, "ground_state": {"method": "r²SCAN", "program": "dft", "energy_above_hull_meV_per_atom": 0, "magnetic_order": "none"}, "run_times": {"this_property": ["The learned potential PET-OMat, first guess at the structure, which DFT may not use (24 atoms): 10 s on 4 vCPUs (AMD EPYC).", "The learned potential PET-OMat, screening and relaxations of candidate slabs, 3 runs (at most 128 atoms): from 2.2 min (1 face) to 5.8 min (13 faces) on 16 vCPUs, summing to 11 min.", "r²SCAN relaxation in a fixed cell (24 atoms, 9 k-points, cell with vacuum, 5 steps): 31 s on 4 vCPUs (AMD EPYC).", "r²SCAN relaxation in a fixed cell, 7 runs (cell with vacuum): from 22 s (48 atoms, 9 k-points, 4 steps) to 28 min (120 atoms, 9 k-points, 8 steps) on 16 vCPUs, summing to 91 min.", "r²SCAN single point, 6 runs: from 6 s (24 atoms, 9 k-points, cell with vacuum) to 35 s (48 atoms, 16 k-points, cell with vacuum) on 4 vCPUs (AMD EPYC), summing to 95 s.", "r²SCAN single point, 11 runs (cell with vacuum): from 24 s (72 atoms, 3 k-points) to 4.2 min (120 atoms, 8 k-points) on 16 vCPUs, summing to 24 min.", "r²SCAN single point with band energies, 4 runs (cell with vacuum): from 17 s (48 atoms, 16 k-points, bands at 12 k-points) to 14 min (120 atoms, 8 k-points, bands at 18 k-points) on 16 vCPUs (AMD EPYC), summing to 35 min.", "r²SCAN single point with band energies (24 atoms, 36 k-points, bands at 1 k-point): 10 s on 4 vCPUs (AMD EPYC).", "HSE06 single point with band energies (24 atoms, 36 k-points, bands at 1 k-point): 74 s on 16 vCPUs (AMD EPYC).", "HSE06 single point, 4 runs (cell with vacuum): from 50 s (24 atoms, 9 k-points) to 65 min (72 atoms, 6 k-points) on 16 vCPUs, summing to 1.9 h.", "Together these used 74 vCPU-hours.", "These runs were for 4 cuts of its faces together."]}}